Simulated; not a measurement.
{"formula": "HfTaIr2", "space_group": "P4/mmm", "property": "electric field gradients and quadrupole couplings", "method": {"name": "r²SCAN", "program": "dft", "known_error": "These runs use's own PAW data, which differ from the ground state's."}, "notes": ["The gradients are for atoms at rest. Vzz is the tensor's principal value of largest size. A coupling is the size of eQVzz/h, for the isotope's tabulated quadrupole moment Q (Stone, IAEA, INDC(NDS)-0833, 2021).", "Spin–orbit coupling is left out, which can move the gradients at and beside Hf, Ta and Ir. In our tests it moved some heavy elements' by next to nothing, and Bi's in Bi₂Se₃ by over half."], "caution": "Some of these results are doubtful; see the notes after them.", "structure": {"cell": {"a": 2.969, "c": 7.503}, "sites": [["Hf", "1a", 0, 0, 0], ["Ta", "1b", 0, 0, 0.5], ["Ir", "2h", 0.5, 0.5, 0.2585]], "relaxed_in": "r²SCAN", "starting_structure": "a calculated one from the Alexandria database"}, "values": {"sites": {"Hf": {"Vzz_1e21_V_per_m2": -8.38, "asymmetry": 0.0, "isotope": "177Hf", "quadrupole_coupling_size_MHz": 683, "highest_NQR_line_MHz": 146}, "Ta": {"Vzz_1e21_V_per_m2": 6.13, "asymmetry": 0.0, "isotope": "181Ta", "quadrupole_coupling_size_MHz": 470, "highest_NQR_line_MHz": 101}, "Ir": {"Vzz_1e21_V_per_m2": -5.23, "asymmetry": 0.0, "Vzz_axis": "along c", "isotope": "191Ir", "quadrupole_coupling_size_MHz": 103, "highest_NQR_line_MHz": 51.6}}}, "ground_state": {"method": "r²SCAN", "program": "dft", "energy_above_hull_meV_per_atom": 90, "magnetic_order": "none"}, "notes_on_the_results": {"notes": ["By Löwdin's projections in the DFT code, Ir's d orbitals hold 7.93 electrons, and dxy + dx²−y² − (dxz + dyz)/2 − dz² is −0.05, with z along the axis of Vzz. These counts move charge from anions to cations, so they compare only between sites with like neighbours, and to about 0.03 electron. A positive imbalance makes Vzz more positive, but uneven p orbitals, which aren't counted, often outweigh it.", "The gradient at Ir is less sure than the known error says.", "At Hf and Ta, a coarser mesh of k-points may change the gradient by up to a quarter, or by 0.04 × 10²¹ V/m² where it is small."]}, "run_times": {"this_property": ["r²SCAN single point with electric field gradients (4 atoms, 15,680 k-points): 1.7 min on 4 vCPUs (Intel Xeon).", "r²SCAN single point with electric field gradients on a coarser k-mesh as a check (4 atoms, 6,174 k-points): 50 s on 4 vCPUs (Intel Xeon).", "r²SCAN single point (4 atoms, 3,072 k-points): 29 s on 4 vCPUs (Intel Xeon).", "Together these used 12 vCPU-minutes."]}}